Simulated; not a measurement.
{"formula": "Hf2TiAs3", "space_group": "P-3m1", "property": "electric field gradients and quadrupole couplings", "method": {"name": "r²SCAN", "program": "dft", "known_error": "In our tests on 74 crystals, none a known magnet or with a U, 83 quadrupole couplings lay typically 10% from the measured ones, but small ones can be far off, and in four salts with nearly degenerate d orbitals Fe's Mössbauer splittings were mostly 1.6 to 3 times too large."}, "notes": ["The gradients are for atoms at rest. Vzz is the tensor's principal value of largest size. A coupling is the size of eQVzz/h, for the isotope's tabulated quadrupole moment Q (Stone, IAEA, INDC(NDS)-0833, 2021). A site's number counts its element's sites in the structure's order.", "Spin–orbit coupling is left out, which can move the gradients at and beside Hf. In our tests it moved some heavy elements' by next to nothing, and Bi's in Bi₂Se₃ by over half.", "The gradients are those of the magnetic state, whose order, uneven filling of the orbitals or slight distortion can give a site a gradient or an asymmetry that the structure's symmetry forbids. Where it makes a site's atoms differ, the largest is given. An NQR line leaves out the hyperfine field of that order, which would split it.", "The remaining notes are on the crystal's structure and ground state.", "A non-collinear magnetic order, of which none was calculated, may be lower."], "caution": "Some of these results are doubtful; see the notes after them.", "values": {"sites": {"Hf": {"Vzz_1e21_V_per_m2": 0.85, "asymmetry": 0.22, "isotope": "177Hf", "quadrupole_coupling_size_MHz": 69.5, "highest_NQR_line_MHz": 14.8}, "Ti": {"Vzz_1e21_V_per_m2": -1.01, "asymmetry": 0.83, "isotope": "49Ti", "quadrupole_coupling_size_MHz": 6.05, "highest_NQR_line_MHz": 1.2}, "As1": {"Vzz_1e21_V_per_m2": 0.53, "asymmetry": 0.3, "Vzz_axis": "at 79° to its shortest bond (to Hf)", "isotope": "75As", "quadrupole_coupling_size_MHz": 4.02, "highest_NQR_line_MHz": 2.04}, "As2": {"Vzz_1e21_V_per_m2": 0.8, "asymmetry": 0.14, "Vzz_axis": "along c", "isotope": "75As", "quadrupole_coupling_size_MHz": 5.99, "highest_NQR_line_MHz": 3.0}}}, "structure": {"cell": {"a": 3.784, "c": 9.225}, "sites": [["Hf", "2d", "1/3", "2/3", 0.326], ["Ti", "1a", 0, 0, 0], ["As", "1b", 0, 0, 0.5], ["As", "2d", "1/3", "2/3", 0.8422]], "relaxed_in": "r²SCAN", "starting_structure": "a calculated one from the Alexandria database"}, "ground_state": {"method": "r²SCAN", "program": "dft", "energy_above_hull_meV_per_atom": 89, "magnetic_order": "antiferromagnetic"}, "notes_on_the_results": {"notes": ["At As1, a coarser mesh of k-points changes the gradient by 10%.", "By Löwdin's projections, As1's p orbital along the axis of Vzz holds 1.31 electrons, and the two across it 1.31 each on average; As2's p orbital along the axis of Vzz holds 1.32 electrons, and the two across it 1.33 each on average. These counts move charge from anions to cations, so they compare only between sites with like neighbours, and to about 0.03 electron. In our tests an imbalance of under 0.2 electron followed the gradient poorly.", "At Hf and Ti, a coarser mesh of k-points may change the gradient by up to a quarter, or by 0.04 × 10²¹ V/m² where it is small.", "Where the asymmetry is near 1, Vzz's sign and axis say little.", "The remaining notes are on the crystal's structure and ground state.", "Only some starts reach its moments, and DFT often gives such a metal moments that the real one lacks, so this one's may not be real."]}, "run_times": {"this_property": ["r²SCAN single point with electric field gradients, 2 runs (12 atoms, spin-polarised): 29 s (405 k-points) and 70 s (800 k-points) on 16 vCPUs (AMD EPYC).", "r²SCAN single point (12 atoms, 405 k-points, spin-polarised): 1.8 min on 16 vCPUs (Intel Xeon).", "Together these used 55 vCPU-minutes."]}}